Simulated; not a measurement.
{"formula": "Mg2CuAuSb2", "space_group": "Pm", "property": "Bader charges", "method": {"name": "r²SCAN, with Bader's analysis of the density", "program": "our DFT code", "known_error": "In our tests on over 100 crystals, our DFT code's and VASP's mean charges of an element differed by 0.01 e in the median, and by about 0.3 e at most, in perchlorates, where our DFT code's match a calculation with all the electrons."}, "notes": ["Sites are numbered by element in the order of the structure's list, and are given only where an element's atoms differ by 0.05 e or more.", "A Bader charge is not an oxidation state: in a salt it's usually smaller, and in an alloy it also counts how the atoms share the space.", "Our own script averages the atoms' charges, and gives any maximum of the density on a bond between two like atoms of a non-metal or metalloid to those atoms.", "Electrons between the atoms, as in an electride, count as an atom's unless the density has a maximum there.", "The values leave out spin–orbit coupling."], "values": {"mean_charges_e": {"Mg": 1.63, "Cu": -0.63, "Au": -1.44, "Sb": -0.59}, "charges_of_unlike_sites_e": {"Sb1": -0.4, "Sb2": -0.81, "Sb3": -0.59, "Sb4": -0.59, "Sb5": -0.77, "Sb6": -0.58, "Sb7": -0.2, "Sb8": -0.79}, "mean_basin_volumes_Å3": {"Mg": 6.5, "Cu": 19.3, "Au": 29.8, "Sb": 32.7}}, "structure": {"cell": {"a": 7.764, "b": 4.484, "c": 14.864, "beta": 100.05}, "sites": [["Mg", "1a", 0, 0, 0], ["Mg", "1a", 0.2475, 0, 0.7532], ["Mg", "1a", 0.4956, 0, 0.5017], ["Mg", "1a", 0.7477, 0, 0.2458], ["Mg", "1b", 0.2439, 0.5, 0.2452], ["Mg", "1b", 0.4964, 0.5, 0], ["Mg", "1b", 0.7484, 0.5, 0.7521], ["Mg", "1b", 0.9958, 0.5, 0.5009], ["Cu", "1a", 0.1828, 0, 0.5644], ["Cu", "1a", 0.6859, 0, 0.0601], ["Cu", "1a", 0.9359, 0, 0.8146], ["Cu", "1b", 0.1826, 0.5, 0.059], ["Au", "1a", 0.4319, 0, 0.3091], ["Au", "1b", 0.4333, 0.5, 0.8136], ["Au", "1b", 0.6847, 0.5, 0.5649], ["Au", "1b", 0.9357, 0.5, 0.3105], ["Sb", "1a", 0.1246, 0, 0.3831], ["Sb", "1a", 0.3698, 0, 0.1155], ["Sb", "1a", 0.6369, 0, 0.879], ["Sb", "1a", 0.8873, 0, 0.6328], ["Sb", "1b", 0.1091, 0.5, 0.877], ["Sb", "1b", 0.3565, 0.5, 0.6215], ["Sb", "1b", 0.6217, 0.5, 0.3743], ["Sb", "1b", 0.8698, 0.5, 0.117]], "relaxed_in": "r²SCAN", "starting_structure": "a calculated one from the Open Quantum Materials Database"}, "ground_state": {"method": "r²SCAN", "program": "our DFT code", "energy_above_hull_meV_per_atom": 4, "magnetic_order": "none"}, "run_times": {"this_property": ["Our DFT code, r²SCAN single point with Bader charges (24 atoms, 210 k-points): 91 s on 16 vCPUs (Intel Xeon)."]}}